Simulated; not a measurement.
{"formula": "C30H22N2", "space_group": "P-1", "property": "spin–orbit splittings at the band edges", "method": {"name": "r²SCAN with spin–orbit coupling", "program": "dft", "known_error": "In our tests on 11 semiconductors with no atom heavier than tellurium, r²SCAN's split-off energies were typically 5% under the measured ones (in Carrier and Wei, arXiv:cond-mat/0403409), while its gaps are usually too narrow, and its spin splittings have had only one test against measurement (Sakano et al., arXiv:1205.3005)."}, "notes": ["The bands, and so the gap, were made self-consistent with spin–orbit coupling, with no atom moved.", "The crystal has an inversion, which with time reversal keeps every level twofold, so no band's spins are split.", "Coordinates of k are in the reciprocal axes of the conventional cell.", "The remaining notes are on the crystal's structure and ground state.", "In a crystal of molecules, the gap in r²SCAN+rVV10 was typically 35 to 45% narrower than by G₀W₀ in our tests."], "structure": {"cell": {"a": 5.947, "b": 7.132, "c": 11.895, "alpha": 96.2, "beta": 95.4, "gamma": 97.66}, "sites": [["C", "2i", 0.0318, 0.25, 0.4712], ["C", "2i", 0.0506, 0.0459, 0.0527], ["C", "2i", 0.0511, 0.9252, 0.7517], ["C", "2i", 0.1556, 0.0673, 0.3121], ["C", "2i", 0.1963, 0.1553, 0.4236], ["C", "2i", 0.1668, 0.6054, 0.1392], ["C", "2i", 0.1749, 0.7445, 0.5928], ["C", "2i", 0.2196, 0.5605, 0.2487], ["C", "2i", 0.2173, 0.8314, 0.7044], ["C", "2i", 0.2533, 0.162, 0.0381], ["C", "2i", 0.274, 0.1373, 0.9219], ["C", "2i", 0.3325, 0.703, 0.084], ["C", "2i", 0.392, 0.29, 0.7531], ["C", "2i", 0.4416, 0.6114, 0.3015], ["C", "2i", 0.4445, 0.2398, 0.8625], ["H", "2i", -0.0053, 0.5659, 0.0968], ["H", "2i", 0.0618, 0.3184, 0.5581], ["H", "2i", 0.0904, 0.4834, 0.2915], ["H", "2i", 0.28, -0.0108, 0.2745], ["H", "2i", 0.2191, 0.2532, 0.712], ["H", "2i", 0.3548, 0.1454, 0.4743], ["H", "2i", 0.3026, 0.6698, 0.5559], ["H", "2i", 0.289, 0.7405, -0.0005], ["H", "2i", 0.3659, 0.262, 0.0998], ["H", "2i", 0.376, 0.8249, 0.7557], ["H", "2i", 0.4861, 0.5723, 0.3855], ["N", "2i", 0.0869, 0.0094, 0.8664]], "relaxed_in": "r²SCAN+rVV10", "starting_structure": "a measured one from the Crystallography Open Database"}, "values": {"r²SCAN_gap_without_the_coupling_eV": 2.28, "r²SCAN_gap_with_the_coupling_eV": 2.28, "valence_top_at": "zone-boundary point k = (0, 0.5, 0)", "conduction_bottom_at": "zone-boundary point k = (0.5, 0, −0.5)", "valence_spin_splitting_meV": 0, "valence_spin_splitting_coefficient_α_eV_Å": 0, "conduction_spin_splitting_meV": 0, "conduction_spin_splitting_coefficient_α_eV_Å": 0}, "ground_state": {"method": "r²SCAN+rVV10", "program": "dft", "energy_above_hull_meV_per_atom": 187, "magnetic_order": "none"}, "notes_on_the_results": {"notes": ["Without the coupling, neither edge is a threefold level that lies clear of the other bands, so no split-off energy is given.", "The remaining notes are on the crystal's structure and ground state.", "Its volume ends 8% smaller than in the measured structure from which it began. The calculation leaves out thermal and zero-point expansion."]}, "run_times": {"this_property": ["r²SCAN single point, 2 runs (54 atoms): 7 s (24 k-points) and 16 s (100 k-points) on 16 vCPUs (AMD EPYC).", "r²SCAN single point with band energies, 2 runs (54 atoms, 24 k-points): 15 s (bands at 45 k-points) and 17 s (bands at 110 k-points) on 16 vCPUs (AMD EPYC).", "r²SCAN+SOC single point with band energies (54 atoms, 24 k-points, with a search for the band edges over many further k-points): 21 s on 16 vCPUs (AMD EPYC).", "Together these used 20 vCPU-minutes."]}}